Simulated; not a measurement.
{"step": "Al(CH3)F* → Al(CH3)* + F*", "face": "RuAl(100)", "about": "Part of a network of reactions for the thermal atomic layer deposition of RuAl on itself. The slab was cut from the crystal at rev-vdW-DF2's lattice (a = 2.993 Å), and is 8.8 Å thick, with its lowest 57% of atoms held and Al outermost. In rev-vdW-DF2 it had the lowest surface energy of 8 endings of 5 low-index faces that aren't polar, each in its smallest cell, at chemical potentials midway between those of the film's equilibria with its two neighbouring solids. In rev-vdW-DF2's tests of this slab with Cl, CO and an adatom, a finer k-mesh than the energies' moved an energy of adsorption by up to 0.02 eV (0.9%), a wider cell (where the site was the same) by 0.02 eV (0.9%), and more held layers by 0.02 eV (1.2%), where the percentages are of those energies' mean size.", "method": "Plane-wave PAW DFT in our DFT code. rev-vdW-DF2 made the structures and vibrations, from starts that learned potentials proposed, and r²SCAN+rVV10, optB88-vdW and RPBE are single points on those structures. optB88-vdW is close kin to rev-vdW-DF2, so their agreement shows little, and RPBE has no dispersion, so it binds large fragments too weakly. A star marks what is adsorbed. Each fragment is alone in its cell on a clean face, where a film that grows is crowded and rough. Energies are electronic, with no zero-point energy unless they say so. The slab is Al48Ru36, with its lowest 48 atoms held, in a cell of 1.07 nm² by 27.5 Å, with a dipole correction. Its k-mesh is 2×2 shifted for structures and 3×3 for energies, which are extrapolated from a Gaussian smearing of 0.2 eV. Each energy had a search for lower electronic states. rev-vdW-DF2's also tested for a magnet, and the other methods have spin only where it found one. Wavenumbers are with the slab held still, so by the reduced mass the stretch of a bond to one of its atoms is too low, by up to about half where that atom is much the lighter. Reactants and products are each at their lowest found, and apart, from runs that aren't among those timed here. Atoms count as bonded within 1.22 times the sum of their covalent radii plus 0.1 Å, and hollows of different stacking aren't told apart.", "search": "The learned potential PET-MAD began 18 scans and 40 guesses with the bonds half made, and refined the lowest, which it also tried at 24 other places. Another learned potential climbed from 32 copies of the lowest tops. DFT tried 4 of the lowest paths, and a lower one may exist. Moves between sites and conformers are taken to be faster than the step. One calculator jumped between all these structures, which is the likely cause of any warning on its trajectory's energy.", "known_errors": ["Against 15 barriers of small molecules on Ru, Rh, Ir and NiAl, derived from measurements (three are those of functionals that match molecular beams, one of them RPBE), the mean absolute error was 0.41 eV (46% of the mean size) in rev-vdW-DF2, 0.50 (55%) in r²SCAN+rVV10, 0.35 (39%) in optB88-vdW and 0.16 (18%) in RPBE. On average rev-vdW-DF2 put the 7 from the gas 0.56 eV (77%) too low, the 5 splittings on the surface 0.29 eV (31%) too low and the 3 recombinations 0.28 eV (22%) too high. In rev-vdW-DF2, 29 differences between them of over 0.2 eV (0.87 on average) were 58% off, and 86% had the right sign. So rev-vdW-DF2 missed our pass mark (0.2 eV and 25%, with differences under 50% off and 85% right in sign). RPBE met it. Trends between faces are barely tested. No measured case had a halogen, a precursor or a large ligand, or was on Mo or a silicide.", "In all 26 whole reactions that were checked against tabulated enthalpies (of metal halides, carbonyls and RuO₄), all four methods put the way from the gaseous precursor to the film too far uphill, by a mean 1.6 to 1.9 eV a molecule (47% to 57% of the mean size). Their spread doesn't show this error, and how it's shared among the steps is unknown.", "A random 162 steps were searched again on PET-MAD alone, about three times as hard and from another seed. In rev-vdW-DF2 its top was over 0.1 eV lower (about 14% of a typical barrier) in 24, and that much higher in 11. Only 10 of the lower ones were converged saddles that lead to the products, and those were at most 0.5 eV lower.", "As a test of the program alone, VASP made r²SCAN+rVV10 single points on the same structures for 1099 steps of smaller fragments without spin. Its barriers differed from our DFT code's by a mean 0.004 eV (0.6% of their mean size), and by at most 0.03."], "outcome": "The top is a saddle that was converged on DFT's forces, with a negative curvature along its mode. DFT relaxations from its two sides gave the structures before and after it. Those could stop at 0.05 eV/Å, so either may be a shelf and no true minimum.", "top_above_the_reactants_eV": {"rev-vdW-DF2": 0.85, "r²SCAN+rVV10": 1.14, "optB88-vdW": 0.84, "RPBE": 0.91, "range": "0.30 eV, 32% of their mean size (0.30 eV without RPBE)"}, "reaction_energy_eV": {"rev-vdW-DF2": 0.66, "r²SCAN+rVV10": 0.94, "optB88-vdW": 0.69, "RPBE": 0.59, "range": "0.35 eV, 49% of their mean size (0.28 eV without RPBE)", "signs": "agree"}, "rates": {"about": "By transition-state theory, at kT/h over the highest in free energy of the top and the two sides, with no tunnelling, diffusion or count of equivalent paths. Where two fragments meet, a constant is per site, and is to be multiplied by both coverages. The adsorbate's atoms vibrate harmonically on a rigid slab, with imaginary modes and those under 50 cm⁻¹ raised to that, which understates the entropy of what is loosely bound.", "°C": [200, 300, 400], "forward": {"rev-vdW-DF2_zero_point_change_to_the_top_eV": -0.04, "rev-vdW-DF2_prefactor_over_the_top_at_300_°C_per_s": "2.6e+12", "log10_rate_constant_per_s": {"rev-vdW-DF2": [3.8, 5.3, 6.4], "r²SCAN+rVV10": [0.7, 2.7, 4.2], "optB88-vdW": [3.9, 5.4, 6.4], "RPBE": [3.2, 4.8, 6.0], "range": [3.2, 2.7, 2.2], "range_without_RPBE": [3.2, 2.7, 2.2]}}, "backward": {"rev-vdW-DF2_zero_point_change_to_the_top_eV": 0.0, "rev-vdW-DF2_prefactor_over_the_top_at_300_°C_per_s": "2.2e+12", "log10_rate_constant_per_s": {"rev-vdW-DF2": [10.4, 10.7, 11.0], "r²SCAN+rVV10": [10.2, 10.6, 10.8], "optB88-vdW": [10.8, 11.0, 11.2], "RPBE": [9.1, 9.6, 10.0], "range": [1.7, 1.4, 1.2], "range_without_RPBE": [0.6, 0.4, 0.4]}}}, "in_rev-vdW-DF2": {"apart": {"Al(CH3)F*": "Al to 4 Al and 1 Ru; F to 1 Al", "Al(CH3)*": "Al to 4 Al and 1 Ru; C to 1 Al", "F*": "F to 1 Al"}, "along_the_path": {"before": {"eV_against_the_top_on_the_structures_mesh": -0.56, "parting_Al1–F6_Å": 1.9, "bonded": "Al to 4 Al and 1 Ru; C to 1 Al; F to 1 Al"}, "top": {"eV_against_the_top_on_the_structures_mesh": 0.0, "parting_Al1–F6_Å": 3.61, "bonded": "Al to 2 Al; C to 1 Al; F to 1 Al"}, "after": {"eV_against_the_top_on_the_structures_mesh": -0.18, "parting_Al1–F6_Å": 4.67, "bonded": "Al to 4 Al and 1 Ru; C to 1 Al; F to 1 Al"}}, "at_the_top": {"bonds_to_the_slab_Å": {"Al1–Al(s)": [2.53, 2.79], "C2–Al(s)": [2.46], "F6–Al(s)": [1.72]}, "own_bonds_Å": {"Al1–C2": 2.05, "C2–H3": 1.11, "C2–H4": 1.1, "C2–H5": 1.1}, "bader_charge_e": -1.32, "bader_charges_e": {"Al1": 0.45, "C2": -0.88, "H3": -0.03, "H4": 0.01, "H5": 0.05, "F6": -0.92}, "work_function_eV": {"clean": 3.36, "with_it": 3.8}, "largest_move_of_a_slab_atom_Å": 0.23, "wavenumbers_cm-1": "49i 102 109 121 145 167 182 196 502 525 591 630 1209 1346 1372 2796 2928 2992", "structure_Å": "Al1 0.00 0.00 2.20; C2 -1.62 1.20 2.56; H3 -2.26 1.91 1.99; H4 -2.33 0.53 3.09; H5 -1.12 1.87 3.29; F6 0.29 3.59 1.95; Al(s) -1.44 1.15 0.11; Al(s) 1.20 -0.58 0.05; Al(s) 0.28 3.60 0.23"}}, "run_times": ["a search for a fragment's poses with the learned potential PET-MAD (90 atoms): 509 s on 16 vCPUs (AMD EPYC).", "a search for a step's saddles with the learned potential PET-MAD (90 atoms): 1,607 s on 16 vCPUs (AMD EPYC).", "rev-vdW-DF2 search for a saddle and its ends in our DFT code, with the learned potential PET-MAD choosing the steps, 2 runs (90 atoms): 692 to 774 s each on 16 vCPUs (AMD EPYC, Intel Xeon).", "rev-vdW-DF2 relaxation of a slab in our DFT code (84 atoms): 28 s on 16 vCPUs (AMD EPYC).", "rev-vdW-DF2 single point on a slab in our DFT code, with a search for lower electronic states, 3 runs (84 to 90 atoms): 16 to 267 s each on 16 vCPUs (AMD EPYC).", "r²SCAN+rVV10 single point on a slab in our DFT code, with a search for lower electronic states, 2 runs (84 to 90 atoms): 105 to 218 s each on 16 vCPUs (AMD EPYC, Intel Xeon).", "optB88-vdW single point on a slab in our DFT code, with a search for lower electronic states, 2 runs (84 to 90 atoms): 30 to 42 s each on 16 vCPUs (AMD EPYC).", "RPBE single point on a slab in our DFT code, with a search for lower electronic states, 2 runs (84 to 90 atoms): 25 to 30 s each on 16 vCPUs (AMD EPYC).", "searches for saddles and their ends with a learned potential, and not DFT (90 atoms): 9 s on one shared H100.", "rev-vdW-DF2 force constants of an adsorbate by finite differences in our DFT code (90 atoms): 684 s on 16 vCPUs (AMD EPYC)."]}